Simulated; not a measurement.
{"formula": "EuCuScS3", "space_group": "Cmcm", "property": "magnetic ordering temperature, exchange couplings and magnons", "method": {"name": "r²SCAN+U (U = 5.4 eV on Eu) linear response, with a classical Monte Carlo", "program": "The DFT code and UppASD 6.0.2", "known_error": "It gave 0.5 to 2.9 times the measured one, and came within a quarter for none."}, "notes": ["These values belong to the calculated collinear order, which may well not be the real one, and another order would have others.", "The spins are turned slightly, with all the electrons free to relax, and the energy is mapped on E = −Σ J e·e over pairs of unit vectors, so a positive J favours parallel spins.", "The model leaves out anisotropy, which can hold a collinear order against a small gain.", "The Curie–Weiss temperature is much rougher than an ordering temperature, and can have the wrong sign where couplings compete.", "A coupling's neighbours are the number of such pairs that an atom of its first site has, on average.", "With the same couplings, quantum spins S would have mean-field and Curie–Weiss temperatures (S + 1)/S times as large as these classical ones.", "The model leaves out the spins' dipolar energy, which matters where they order at a few kelvin.", "With a U the couplings and magnons may still be too strong. Classical spins order too low, which can hide that in the temperature.", "The remaining notes are on the crystal's structure and ground state.", "r²SCAN can make the volume of a compound of divalent Eu 5% too small.", "r²SCAN puts europium's filled 4f states too high, so the real gap may be much wider than r²SCAN's.", "r²SCAN can choose the wrong magnetic order, or give one to a crystal that really has none."], "caution": "Some of these results are doubtful; see the notes after them.", "structure": {"cell": {"a": 3.804, "b": 12.679, "c": 9.71}, "sites": [["Eu", "4c", 0, 0.2503, 0.25], ["Cu", "4c", 0, 0.5273, 0.25], ["Sc", "4a", 0, 0, 0], ["S", "4c", 0, 0.9239, 0.25], ["S", "8f", 0, 0.3653, 0.5607]], "relaxed_in": "r²SCAN", "starting_structure": "a calculated one from the Open Quantum Materials Database"}, "values": {"neel_temperature_K": null, "mean_field_temperature_K": null, "curie_weiss_temperature_K": 16, "model_keeps_the_order": false, "magnon_bandwidth_meV": null, "mean_spins_with_what_they_induce_μB": {"Eu": 7.0}, "chief_couplings": [{"pair": "Eu–Eu", "distance_Å": 3.8, "neighbours": 2, "spins": "parallel", "J_meV": 1.7}, {"pair": "Eu–Eu", "distance_Å": 5.21, "neighbours": 4, "spins": "opposed", "J_meV": 0.09}, {"pair": "Eu–Eu", "distance_Å": 6.62, "neighbours": 4, "spins": "parallel", "J_meV": 0.05}]}, "ground_state": {"method": "r²SCAN", "program": "dft", "energy_above_hull_meV_per_atom": 0, "magnetic_order": "antiferromagnetic", "kind_of_order_is_decided_in_this_method": false}, "notes_on_the_results": {"notes": ["Europium's couplings are weak, so they can be sensitive to the PAW data, to the U, and to the orbitals on which that acts, which here are orthogonalised pseudo-atomic ones.", "In this calculation it is an insulator.", "All of one atom's couplings add up to: Eu +3.29 meV. In such a sum each counts as positive where it favours this order. The model fades them out between 7 and 14 Å, and each sum is of the faded ones, though the chief couplings are given whole. In the model, parallel spins lie 0.37 meV per spin below this order, with the structure held.", "Cooled in UppASD, the model ends in another collinear order, 0.37 meV per spin below this order. That gain is 18.2% of the cooled state's energy. In that state the Eu–Eu pairs at 5.21 Å that are opposed in this order have a mean cosine of +1.00, and the Eu–Eu pairs at 8.84 Å that are opposed in this order have a mean cosine of +1.00.", "In a classical Monte Carlo (UppASD) the cooled state orders at 7.4 K, against 16 K in mean field. Since that state isn't the collinear order that was calculated, neither of its temperatures is given as a value. Couplings from small turns may not hold so far from the calculated order, so they suggest only that turning some spins would lower it.", "The response is on a k-mesh of 96 points, with a smearing of 0.05 eV.", "The remaining notes are on the crystal's structure and ground state.", "The magnetic order is undecided, since the lowest states are too close to rank with confidence."]}, "run_times": {"this_property": ["r²SCAN+U single point (12 atoms, 80 k-points, spin-polarised, light settings): 42 s on 4 vCPUs (Intel Xeon).", "r²SCAN+U single point with exchange couplings (12 atoms, 96 k-points, spin-polarised): 4.3 min on 8 vCPUs (Intel Xeon).", "UppASD, classical Heisenberg Monte Carlo temperature scan with the model's ground state (2 spins and 98 couplings per cell, supercells of some thousands of spins): 1.7 min on 2 vCPUs (AMD EPYC).", "Together these used 41 vCPU-minutes."]}}